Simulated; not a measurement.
{"formula": "PdPtSi2", "space_group": "P2_1/m", "property": "electric field gradients and quadrupole couplings", "method": {"name": "r²SCAN", "program": "our DFT code", "known_error": "These runs use's own PAW data, which differ from the ground state's."}, "notes": ["The gradients are for atoms at rest. Vzz is the tensor's principal value of largest size. A coupling is the size of eQVzz/h, for the isotope's tabulated quadrupole moment Q (Stone, IAEA, INDC(NDS)-0833, 2021). A site's number counts its element's sites in the structure's order.", "Spin–orbit coupling is left out, which can move the gradients at and beside Pt. In our tests it moved some heavy elements' by next to nothing, and Bi's in Bi₂Se₃ by over half.", "We haven't compared a gradient at Pt with measurement, so the known error doesn't cover it."], "caution": "Some of these results are doubtful; see the notes after them.", "values": {"sites": {"Pd": {"Vzz_1e21_V_per_m2": 2.73, "asymmetry": 0.21, "isotope": "105Pd", "quadrupole_coupling_size_MHz": 43.6, "highest_NQR_line_MHz": 13.0}, "Pt": {"Vzz_1e21_V_per_m2": 6.17, "asymmetry": 0.23, "Vzz_axis": "along b"}, "Si1": {"Vzz_1e21_V_per_m2": -2.7, "asymmetry": 0.81}, "Si2": {"Vzz_1e21_V_per_m2": -2.67, "asymmetry": 0.57}}}, "structure": {"cell": {"a": 5.581, "b": 3.557, "c": 6.019, "beta": 89.82}, "sites": [["Pd", "2e", 0.0013, 0.25, 0.1906], ["Pt", "2e", 0.5005, 0.25, 0.3045], ["Si", "2e", 0.3239, 0.25, 0.9202], ["Si", "2e", 0.8192, 0.25, 0.578]], "relaxed_in": "r²SCAN", "starting_structure": "a guess, made by putting other elements into another crystal's structure, and relaxing or resizing it with learned potentials"}, "ground_state": {"method": "r²SCAN", "program": "our DFT code", "energy_above_hull_meV_per_atom": 0, "magnetic_order": "none"}, "notes_on_the_results": {"notes": ["By Löwdin's projections in our DFT code, Pt's d orbitals hold 8.93 electrons, and dxy + dx²−y² − (dxz + dyz)/2 − dz² is −0.03, with z along the axis of Vzz. These counts move charge from anions to cations, so they compare only between sites with like neighbours, and to about 0.03 electron. A positive imbalance makes Vzz more positive, but uneven p orbitals, which aren't counted, often outweigh it.", "The gradient at Pd and Pt is what is left of large parts that cancel. In our repeats of gradients over 0.3 × 10²¹ V/m² that passed our other checks, our DFT code's and VASP's sizes differed by over a quarter at 3 of 36 sites of Pd.", "At Pd, Si1 and Si2, a coarser mesh of k-points may change the gradient by up to a quarter, or by 0.04 × 10²¹ V/m² where it is small.", "Where the asymmetry is near 1, Vzz's sign and axis say little."]}, "run_times": {"this_property": ["Our DFT code, r²SCAN single point with electric field gradients (8 atoms, 3,300 k-points): 29 s on 16 vCPUs (Intel Xeon).", "Our DFT code, r²SCAN single point with electric field gradients on a coarser k-mesh as a check (8 atoms, 1,512 k-points): 1.8 min on 4 vCPUs (Intel Xeon).", "Our DFT code, r²SCAN single point (8 atoms, 672 k-points): 13 s on 16 vCPUs (AMD EPYC).", "Together these used 18 vCPU-minutes."]}}